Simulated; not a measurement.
{"formula": "C16H20Cl2NiO10", "space_group": "P-1", "property": "effective masses", "method": {"name": "r²SCAN+rVV10 without spin–orbit coupling or phonons, as the bare bands' conductivity masses, averaged over each edge's carriers at 300 K", "program": "The DFT code and BoltzTraP2 26.3.1"}, "notes": ["A carrier's mass is the harmonic mean over directions.", "The distance to the next band is the least at one k-point, among the states within 0.1 eV of the edge.", "A density-of-states mass is that of one band with both spins which would hold as many carriers.", "The moments are held in their order, which a real crystal may have lost at 300 K. Another order, even of nearly the same energy, can halve or double a heavy mass.", "Values are capped at 50 mₑ. A heavier mass is only rough, and the interpolation's noise can make it far too light.", "Coordinates of k are in the reciprocal axes of the conventional cell.", "The remaining notes are on the crystal's structure and ground state.", "Without a U, the gap in r²SCAN+rVV10 of a compound with moments on an open d shell can be several times too narrow.", "r²SCAN+rVV10 can choose the wrong magnetic order, or give one to a crystal that really has none."], "caution": "Some of these results are doubtful; see the notes after them.", "values": {"electron_mass_mₑ": 30, "electron_masses_by_direction_mₑ": {"at 11° from the normal to the bc plane": 13, "at 10° from b": 47, "normal to the ab plane": "over 50"}, "electron_density_of_states_mass_mₑ": 6.5, "effective_density_of_conduction_states_at_300_K_per_cm3": 4.2e+20, "conduction_bottom_at": "zone-boundary point k = (0.5, −0.5, 0.5)", "distance_to_the_next_conduction_band_of_its_spin_eV": 0.07, "distance_to_the_conduction_bottom_of_the_other_spin_eV": 0.15, "hole_mass_mₑ": 5.3, "hole_masses_by_direction_mₑ": {"at 3° from the normal to the bc plane": 2.0, "at 2° from b": 14, "normal to the ab plane": "over 50"}, "hole_density_of_states_mass_mₑ": 5.6, "effective_density_of_valence_states_at_300_K_per_cm3": 3.3e+20, "valence_top_at": "zone-boundary point k = (0.5, 0, −0.5)", "distance_to_the_next_valence_band_of_its_spin_eV": 0.03, "distance_to_the_valence_top_of_the_other_spin_eV": 0.0}, "structure": {"cell": {"a": 4.825, "b": 5.531, "c": 18.029, "alpha": 95.65, "beta": 91.36, "gamma": 94.93}, "sites": [["Ni", "1a", 0, 0, 0], ["H", "2i", 0.1308, 0.5325, 0.4171], ["H", "2i", 0.1682, 0.1963, 0.6671], ["H", "2i", 0.1568, 0.8205, 0.2287], ["H", "2i", 0.1901, 0.7446, 0.0995], ["H", "2i", 0.1731, 0.5808, 0.7489], ["H", "2i", 0.2428, 0.3876, 0.0471], ["H", "2i", 0.4065, 0.9803, 0.1029], ["H", "2i", 0.4122, 0.4552, 0.8084], ["H", "2i", 0.4437, 0.2719, 0.9861], ["H", "2i", 0.4519, 0.5536, 0.3139], ["C", "2i", 0.032, 0.033, 0.672], ["C", "2i", 0.0386, 0.8324, 0.6194], ["C", "2i", 0.1355, 0.3776, 0.3755], ["C", "2i", 0.123, 0.6721, 0.8654], ["C", "2i", 0.1502, 0.9764, 0.27], ["C", "2i", 0.319, 0.3877, 0.3173], ["C", "2i", 0.3054, 0.618, 0.7996], ["C", "2i", 0.3274, 0.1869, 0.2645], ["O", "2i", 0.0955, 0.4672, 0.1315], ["O", "2i", 0.2047, 0.8513, 0.9116], ["O", "2i", 0.2832, 0.8655, 0.0699], ["O", "2i", 0.2531, 0.3109, 0.9956], ["O", "2i", 0.4996, 0.1781, 0.2058], ["Cl", "2i", 0.2674, 0.8487, 0.5469]], "relaxed_in": "r²SCAN+rVV10", "starting_structure": "a measured one from the Crystallography Open Database"}, "ground_state": {"method": "r²SCAN+rVV10", "program": "dft", "energy_above_hull_meV_per_atom": 202, "magnetic_order": "ferromagnetic", "kind_of_order_is_decided_in_this_method": false}, "notes_on_the_results": {"notes": ["Electrons, whose edge lies at the zone-boundary point k = (0.5, −0.5, 0.5): 12.8 mₑ at 11° from the normal to the bc plane, 47.3 at 10° from b and over 100000 normal to the ab plane, with a harmonic mean of 30.3. Their density-of-states mass, that of one band with both spins which would hold as many carriers as all their valleys do, is 6.54 mₑ. At the edge's own wavevector, the next band of its spin lies 0.17 eV higher. Among the states within 0.1 eV of the edge, that vertical distance falls to about 0.07 eV. The other spin's edge lies about 0.15 eV higher.", "Holes, whose edge lies at the zone-boundary point k = (0.5, 0, −0.5): 2.00 mₑ at 3° from the normal to the bc plane, 14.4 at 2° from b and 790 normal to the ab plane, with a harmonic mean of 5.26. Their density-of-states mass, that of one band with both spins which would hold as many carriers as all their valleys do, is 5.61 mₑ. At the edge's own wavevector, the next band of its spin lies 0.03 eV lower. Among the states within 0.1 eV of the edge, that vertical distance is no smaller. The other spin's edge lies at about the same level.", "HSE06 puts the conduction bottom at zone-boundary point k = (0, 0, 0.5), so the electrons' masses may differ from these.", "The remaining notes are on the crystal's structure and ground state.", "Its volume ends 7% smaller than in the measured structure from which it began. The calculation leaves out thermal and zero-point expansion.", "The magnetic order is undecided, since the lowest states are too close to rank with confidence."], "on_the_method": {"known_error": "We have no test on magnets or on crystals of molecules or on bands as narrow as its electrons' and holes', whose masses depend strongly on the functional, and whose real carriers often hop as small polarons."}}, "run_times": {"this_property": ["r²SCAN+rVV10 single point with band energies, 4 runs (49 atoms, 96 k-points, spin-polarised): from 49 s (bands at 68 k-points) to 87 s (bands at 320 k-points) on 16 vCPUs (AMD EPYC), summing to 4.7 min.", "BoltzTraP2, band interpolation and Boltzmann transport (49 atoms, 14 bands, 324 irreducible k-points): 7 s on 4 vCPUs (Intel Xeon).", "Together these used 76 vCPU-minutes."]}}